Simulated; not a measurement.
{"formula": "Sr6CaSn(BO3)6", "space_group": "R-3", "property": "Seebeck coefficient against doping and temperature", "of": {"carriers": "holes"}, "method": {"name": "Boltzmann equation at a constant relaxation time, on r²SCAN's bands with spin–orbit coupling", "program": "The DFT code and BoltzTraP2 26.3.1", "known_error": "In our only tests with gaps over 1 eV in r²SCAN, on three oxides and TiCoSb, whose gaps reach 2.2 eV, it fell short of all 14 measured coefficients, typically by a third."}, "notes": ["BoltzTraP2 interpolated the bands from 69 k-points that symmetry leaves distinct, and misses further points near the edges by about 3 meV.", "Each mass is that of one parabolic band with as many holes and the same conductivity or Seebeck coefficient.", "The values without an axis are for grains of all orientations side by side.", "While one sign of carrier conducts, the coefficient depends on how the relaxation time changes with energy, and not on its length. The second set of values has scattering in proportion to the density of states, which in doped crystals missed measurements by more, nearly always falling short, and sometimes had the wrong sign.", "Doping only moves the Fermi level in the static crystal's bands, which is crude at 10²¹ per cm³. Phonon drag and polarons are left out, and whether the crystal can be so doped or so heated isn't calculated.", "The remaining notes are on the crystal's structure and ground state.", "The gap in r²SCAN is typically 20 to 30% too narrow, by our tests."], "caution": "Some of these results are doubtful; see the notes after them.", "values": {"net_doping_per_cm3": [1e+18, 1e+19, 1e+20, 1e+21], "seebeck_coefficient_microvolt_per_K": {"300 K": [791, 593, 395, 199], "600 K": [847, 649, 450, 252], "900 K": [871, 673, 474, 275]}, "seebeck_coefficient_with_scattering_by_density_of_states_microvolt_per_K": {"300 K": [797, 598, 401, 213], "600 K": [854, 655, 457, 258], "900 K": [879, 680, 482, 283]}, "seebeck_coefficient_by_axis_microvolt_per_K": {"a": {"300 K": [794, 596, 397, 201], "600 K": [846, 648, 449, 250], "900 K": [869, 670, 472, 272]}, "c": {"300 K": [780, 582, 384, 190], "600 K": [852, 653, 455, 258], "900 K": [880, 682, 484, 285]}}, "conductivity_over_relaxation_time_1e18_per_ohm_m_s": {"300 K": [0.0013, 0.013, 0.13, 1.2], "600 K": [0.0009, 0.009, 0.09, 0.86], "900 K": [0.00071, 0.0071, 0.07, 0.68]}, "conductivity_over_relaxation_time_by_axis_1e18_per_ohm_m_s": {"a": {"300 K": [0.0016, 0.016, 0.16, 1.4], "600 K": [0.0011, 0.011, 0.11, 1.0], "900 K": [0.00086, 0.0086, 0.085, 0.82]}, "c": {"300 K": [0.00077, 0.0076, 0.075, 0.65], "600 K": [0.00051, 0.005, 0.05, 0.48], "900 K": [0.00041, 0.0041, 0.041, 0.4]}}, "fermi_level_below_the_valence_band_top_eV": {"300 K": [-0.2, -0.14, -0.08, -0.01], "600 K": [-0.43, -0.32, -0.2, -0.07], "900 K": [-0.68, -0.5, -0.32, -0.14]}, "conductivity_mass_in_electron_masses": {"300 K": [21, 21, 21, 24], "600 K": [31, 31, 31, 33], "900 K": [40, 40, 40, 41]}, "seebeck_mass_in_electron_masses": {"300 K": [10, 10, 10, 9.5], "600 K": [7.7, 7.7, 7.7, 7.4], "900 K": [6.2, 6.2, 6.2, 6.0]}, "highest_power_factor_over_relaxation_time_1e10_W_per_m_K2_s": {"300 K": 4.7, "600 K": 5.4, "900 K": 5.1}, "doping_at_that_power_factor_per_cm3": {"300 K": 1e+21, "600 K": 1e+21, "900 K": 1e+21}, "seebeck_coefficient_at_that_power_factor_microvolt_per_K": {"300 K": 199, "600 K": 252, "900 K": 275}, "gap_of_these_bands_eV": 4.75}, "structure": {"cell": {"a": 12.309, "c": 9.203}, "sites": [["Sr", "18f", 0.034, 0.466, 0.3078], ["Ca", "3a", 0, 0, 0], ["Sn", "3b", 0, 0, 0.5], ["B", "18f", 0.0575, 0.1929, 0.2402], ["O", "18f", 0.0091, 0.2636, 0.188], ["O", "18f", 0.031, 0.8675, 0.1598], ["O", "18f", 0.0362, 0.1587, 0.388]], "relaxed_in": "r²SCAN", "starting_structure": "a calculated one from the Materials Cloud three-dimensional crystals database, as copied in the data set Massive Atomic Diversity"}, "ground_state": {"method": "r²SCAN", "program": "dft", "energy_above_hull_meV_per_atom": 0, "magnetic_order": "none"}, "notes_on_the_results": {"notes": ["The holes are so heavy that they may hop rather than move in bands, which the calculation assumes.", "The bands have a gap of 4.75 eV, against a gap of 4.75 eV without spin–orbit coupling.", "Within 0.3 eV of their top, the valence bands have maxima at the zone-boundary point k = (0.5, 0, 0.5) (3 valleys), at a point near k = (0, 0, 0.35) (2 valleys, 0.10 eV lower) and at the zone-boundary point k = (0, 1, 0.5) (one valley, 0.14 eV lower). Here k is in the reciprocal axes of the conventional cell. Valleys with a barrier of under 15 meV between them count as one.", "The highest power factor is sought among the dopings of 10¹⁷ to 10²¹ per cm³ that give the coefficient the carriers' own sign, and leave the Fermi level within 0.5 eV of the gap. At 300, 600 and 900 K it is still rising at one of those limits."]}, "run_times": {"this_property": ["r²SCAN+SOC single point with band energies, 3 runs (32 atoms, 3×3×3 k-mesh): from 12 s (bands at 3 k-points) to 81 s (bands at 83 k-points) on 16 vCPUs (AMD EPYC), summing to 2.0 min.", "BoltzTraP2, band interpolation and Boltzmann transport (32 atoms, 18 bands, 69 irreducible k-points): 6 s on 4 vCPUs (AMD EPYC).", "BoltzTraP2, band interpolation and search for valleys (32 atoms, 18 bands, 69 irreducible k-points): 3 s on 4 vCPUs (AMD EPYC).", "Together these used 33 vCPU-minutes."]}}